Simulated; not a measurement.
{"formula": "Rb5Br4F", "space_group": "I4", "property": "spin–orbit splittings at the band edges", "method": {"name": "r²SCAN with spin–orbit coupling", "program": "dft", "known_error": "In our tests on 11 semiconductors with no atom heavier than tellurium, r²SCAN's split-off energies were typically 5% under the measured ones (in Carrier and Wei, arXiv:cond-mat/0403409), while its gaps are usually too narrow, and its spin splittings have had only one test against measurement (Sakano et al., arXiv:1205.3005)."}, "notes": ["The bands, and so the gap, were made self-consistent with spin–orbit coupling, with no atom moved.", "The remaining notes are on the crystal's structure and ground state.", "The gap of a halide in r²SCAN+rVV10 is typically 25 to 35% too narrow, by our tests."], "caution": "Some of these results are doubtful; see the notes after them.", "structure": {"cell": {"a": 10.376, "c": 6.772}, "sites": [["Rb", "2a", 0, 0, 0], ["Rb", "8c", 0.0894, 0.2658, 0.4418], ["Br", "8c", 0.0884, 0.3023, 0.9394], ["F", "2a", 0, 0, 0.4033]], "relaxed_in": "r²SCAN+rVV10", "starting_structure": "a calculated one from the Alexandria database"}, "values": {"r²SCAN_gap_without_the_coupling_eV": 4.9, "r²SCAN_gap_with_the_coupling_eV": 4.75, "valence_top_at": "Γ", "conduction_bottom_at": "Γ", "valence_spin_splitting_meV": 0, "valence_spin_splitting_coefficient_α_eV_Å": "under 0.05", "conduction_spin_splitting_meV": 0, "conduction_spin_splitting_coefficient_α_eV_Å": "under 0.05"}, "ground_state": {"method": "r²SCAN+rVV10", "program": "dft", "energy_above_hull_meV_per_atom": 46, "magnetic_order": "none"}, "notes_on_the_results": {"notes": ["Without the coupling, the valence edge at Γ has three levels within 63 meV. With it, the second pair of levels there lies 32 meV lower than the first, and the third 357 meV lower. The closest fit to one threefold level has a split-off energy of 337 meV. That doesn't count as a value, since without the coupling another level lies only 256 meV beyond them, and may be among those pairs.", "Without the coupling, the conduction edge isn't a threefold level that lies clear of the other bands, so it gets no split-off energy.", "Spins at the valence edge: the band's two branches lie within 1 meV of each other. Near Γ they have no splitting that is linear in k, or one with a coefficient under 0.05 eV Å. The fit gives about 0.007, which is too small to be resolved here.", "Spins at the conduction edge: the band's two branches lie within 1 meV of each other. Near Γ they have no splitting that is linear in k, or one with a coefficient under 0.05 eV Å."]}, "run_times": {"this_property": ["r²SCAN single point, 2 runs (10 atoms): 15 s (32 k-points) and 17 s (108 k-points) on 4 vCPUs (Intel Xeon).", "r²SCAN single point with band energies, 2 runs (10 atoms, 32 k-points): 11 s (bands at 3 k-points) and 29 s (bands at 37 k-points) on 4 vCPUs (Intel Xeon).", "r²SCAN+SOC single point with band energies (10 atoms, 32 k-points, with a search for the band edges over many further k-points): 37 s on 16 vCPUs (Intel Xeon).", "Together these used 15 vCPU-minutes."]}}